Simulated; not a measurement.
{"title": "Al dissolved in Ti₅Si₃", "series": ["Al in silicides, between the sites", "Al in silicides, on a metal's site", "Al in silicides, on a non-metal's site", "Guests in Ti₅Si₃, between the sites", "Guests in Ti₅Si₃, on the Si site", "Guests in Ti₅Si₃, on the Ti site"], "method": "Plane-wave PAW DFT in our DFT code, in a neutral periodic cell of the ideal crystal, of fixed size, at 0 K, with no zero-point energy or spin–orbit coupling. The learned potential PET-OMat-S 1.0 proposed starting structures, and gives none of the values. r²SCAN relaxed them with quicker settings: a 2×2×2 k-mesh, a smearing of 0.2 eV, coarser grids, larger cores for a host's late metals, and plane waves that fade out around 390 eV. r²SCAN's energies are single points at those structures, on a 5×5×5 mesh (interpolated from a coarser one) with that cutoff at 390 eV and a search for lower electronic and magnetic states, and are extrapolated from a smearing of 0.1 eV to none. PBEsol, RPBE and optB86b-vdW gave single points on the coarse mesh, with spin only where r²SCAN has moments and with those structures stretched to each one's own lattice, and take r²SCAN's correction for the mesh.", "definitions": "A solution energy is that of putting one guest atom in the crystal, and is positive where that costs energy. The guest comes from face-centred cubic Al. A removed host atom goes to a reservoir at either of two limits. Each is where the host meets that pure element (hexagonal close-packed Ti; diamond-cubic Si) or, if that comes first, where the other element's vacancies cost nothing. Each method has its own limits, which are named as in r²SCAN. These are outer bounds, which ignore antisites, the host's other compounds and any that the guest would form. A relaxation volume is by how much the defect would swell the crystal at a fixed shape (which the bulk modulus also assumes), from the cell's pressure. The strain energy is roughly what that swelling would take off the solution energy, and hasn't been taken off. A route's highest saddle includes the making of any vacancy, and so is its activation energy in equilibrium, along its easiest direction. Routes and sites that aren't listed aren't compared, and may be lower.", "known_errors": "These solution energies haven't been checked against measurements. Interstitials' barriers in compounds haven't been checked against measurements. In compounds, activation energies were on average 51% off the measured ones, and 9 of 10 were too high. That misses our mark for the values. In tests, a final mesh 1.6 times as dense moved 9 solution energies by 0.03 eV on average (0.9% of their size, and 0.06 eV at most). Cells of twice the size moved 15 solution energies by 0.05 eV on average (1.4% of their size, and 0.19 eV at most). VASP in our DFT code's place moved 9 solution energies by 0.01 eV on average (0.3% of their size, and 0.03 eV at most).", "host": {"name": "Ti₅Si₃", "structure": "Mn₅Si₃ type", "space_group": "P6_3/mcm (193)", "r²SCAN lattice constants, Å": [7.444, 7.444, 5.113], "r²SCAN bulk modulus, GPa": 148, "supercell": "144 sites, at least 12.89 Å from their images", "formation energy, eV per atom": {"r²SCAN": -0.81, "PBEsol": -0.84, "RPBE": -0.75, "optB86b-vdW": -0.78}, "r²SCAN chemical potentials, in eV from the pure elements'": {"Ti-rich": {"Ti": 0.0, "Si": -2.17}, "Si-rich": {"Ti": -1.3, "Si": 0.0}}}, "sites": {"on the Ti site": {"solution energy, eV": {"against pure Ti": {"r²SCAN": 1.23, "PBEsol": 1.19, "RPBE": 1.16, "optB86b-vdW": 1.2}, "Ti-rich": {"r²SCAN": 1.23, "PBEsol": 1.19, "RPBE": 1.16, "optB86b-vdW": 1.2}, "Si-rich": {"r²SCAN": -0.07, "PBEsol": -0.15, "RPBE": -0.04, "optB86b-vdW": -0.04}}, "agreement": "r²SCAN, PBEsol, RPBE and optB86b-vdW put its value against pure Ti from 1.16 to 1.23 eV, a spread of 6% of r²SCAN's value.", "in r²SCAN": {"guest's nearest atoms' distances, Å": {"Ti": [2.56, 2.56, 3.11, 3.11, 3.11, 3.12, 3.12, 3.12], "Si": [2.65, 2.65, 2.65, 2.65, 2.65, 2.65]}, "guest's moment, μB": 0.02, "relaxation volume, Å³": -1.8, "those distances in the perfect crystal, Å": {"Ti": [2.56, 2.56, 3.12, 3.12, 3.12, 3.12, 3.12, 3.12], "Si": [2.63, 2.63, 2.63, 2.63, 2.63, 2.63]}, "guest's distance from the site, Å": 0.0, "largest move of a host atom, Å": 0.03, "strain energy of the fixed cell, eV": 0.0, "atoms around the guest (x y z from it, Å)": "Ti 0.00 0.00 2.56; Ti 0.00 0.00 -2.56; Si -2.27 -0.38 1.31; Si -1.46 -1.78 -1.31; Si 1.46 -1.78 1.31; Si -0.81 2.16 -1.31; Si 2.27 -0.38 -1.31; Si 0.81 2.16 1.31; Ti 0.94 -2.68 -1.28; Ti 2.79 0.53 1.28; Ti 1.85 2.15 -1.28; Ti -1.85 2.15 1.28; Ti -0.94 -2.68 1.28; Ti -2.79 0.53 -1.28", "each Wyckoff site's energy over the lowest, with the quicker settings, eV": [["4d", 0.0], ["6g", 0.12]]}}, "on the Si site": {"solution energy, eV": {"against pure Si": {"r²SCAN": 1.37, "PBEsol": 1.57, "RPBE": 1.29, "optB86b-vdW": 1.38}, "Ti-rich": {"r²SCAN": -0.8, "PBEsol": -0.67, "RPBE": -0.71, "optB86b-vdW": -0.68}, "Si-rich": {"r²SCAN": 1.37, "PBEsol": 1.57, "RPBE": 1.29, "optB86b-vdW": 1.38}}, "agreement": "r²SCAN, PBEsol, RPBE and optB86b-vdW put its value against pure Si from 1.29 to 1.57 eV, a spread of 20% of r²SCAN's value.", "in r²SCAN": {"guest's nearest atoms' distances, Å": {"Ti": [2.62, 2.62, 2.66, 2.66, 2.67, 2.67, 2.7, 2.83, 2.83], "Si": [2.93, 2.94]}, "guest's moment, μB": 0.0, "relaxation volume, Å³": 4.0, "those distances in the perfect crystal, Å": {"Ti": [2.56, 2.56, 2.63, 2.63, 2.63, 2.63, 2.66, 2.77, 2.77], "Si": [3.02, 3.02]}, "guest's distance from the site, Å": 0.04, "largest move of a host atom, Å": 0.08, "strain energy of the fixed cell, eV": 0.0, "atoms around the guest (x y z from it, Å)": "Ti 2.44 -0.96 0.00; Ti -0.38 -2.59 0.00; Ti 1.51 1.77 1.29; Ti -2.29 -0.43 1.29; Ti 1.51 1.77 -1.29; Ti -2.29 -0.42 -1.29; Ti -1.35 2.34 0.00; Ti 0.56 -0.97 2.60; Ti 0.56 -0.97 -2.60; Si -0.78 1.34 2.49; Si -0.77 1.34 -2.49"}}, "added, as an interstitial": {"solution energy, eV": {"r²SCAN": 0.96, "PBEsol": 0.87, "RPBE": 0.84, "optB86b-vdW": 0.79}, "agreement": "r²SCAN, PBEsol, RPBE and optB86b-vdW put it from 0.79 to 0.96 eV, a spread of 18% of r²SCAN's value.", "in r²SCAN": {"form": "The guest is on a site of Si, 0.05 Å from its centre. An atom of Si (3.1 Å from the guest) lies off the sites, 2.4 Å from an atom of Ti.", "guest's nearest atoms' distances, Å": {"Ti": [2.65, 2.65, 2.67, 2.67, 2.69, 2.69, 2.73, 2.87, 2.88], "Si": [2.92, 3.01, 3.09]}, "guest's moment, μB": 0.0, "relaxation volume, Å³": 16.6, "atoms around the guest (x y z from it, Å)": "Ti 2.51 0.82 -0.17; Ti -0.54 2.59 -0.17; Ti -2.33 0.38 1.25; Ti 1.50 -1.83 1.25; Ti 1.49 -1.79 -1.34; Ti -2.30 0.40 -1.34; Ti -1.36 -2.36 -0.07; Ti 0.54 0.93 -2.66; Ti 0.48 0.84 2.71; Si -0.81 -1.40 2.43; Si -0.80 -1.38 -2.55; Si 1.42 2.47 1.21", "strain energy of the fixed cell, eV": 0.06}}}, "compared": {"Ti-rich": {"lowest of these sites": {"r²SCAN": "Si site", "PBEsol": "Si site", "RPBE": "Si site", "optB86b-vdW": "Si site"}, "each route's highest saddle over the guest on its lowest site, eV": {"as an interstitial": {"r²SCAN": 3.96, "PBEsol": 3.59, "RPBE": 3.68, "optB86b-vdW": 3.52}, "by Ti vacancies": {"r²SCAN": 7.37, "PBEsol": 7.27, "RPBE": 6.83, "optB86b-vdW": 7.02}}, "lowest of these routes": {"r²SCAN": "as an interstitial", "PBEsol": "as an interstitial", "RPBE": "as an interstitial", "optB86b-vdW": "as an interstitial"}}, "Si-rich": {"lowest of these sites": {"r²SCAN": "Ti site", "PBEsol": "Ti site", "RPBE": "Ti site", "optB86b-vdW": "Ti site"}, "each route's highest saddle over the guest on its lowest site, eV": {"as an interstitial": {"r²SCAN": 3.23, "PBEsol": 3.07, "RPBE": 3.01, "optB86b-vdW": 2.88}, "by Ti vacancies": {"r²SCAN": 4.03, "PBEsol": 4.06, "RPBE": 3.76, "optB86b-vdW": 3.89}}, "lowest of these routes": {"r²SCAN": "as an interstitial", "PBEsol": "as an interstitial", "RPBE": "as an interstitial", "optB86b-vdW": "as an interstitial"}}}, "run_times": ["r²SCAN relaxation of the perfect supercell, in our DFT code (144 atoms): 132 s on 16 vCPUs (AMD EPYC).", "r²SCAN single points at the full cutoff, on the fine mesh with a search for lower electronic states, and on the coarse mesh, in our DFT code, 9 runs (144 to 145 atoms): 1,320 to 3,309 s each on 32 vCPUs (AMD EPYC).", "single points in PBEsol, RPBE, optB86b-vdW, in our DFT code, 4 runs (144 to 145 atoms): 230 to 6,699 s each on 8 vCPUs (AMD EPYC).", "relaxations of a reference crystal or molecule in each functional, in our DFT code, 8 runs (2 to 16 atoms): 5 to 34 s each on 8 vCPUs (AMD EPYC).", "a search for single sites' forms with the learned potential PET-OMat-S 1.0, which only proposes structures, 2 runs (144 atoms): 41 to 95 s each on 4 vCPUs (Intel Xeon).", "r²SCAN relaxations of one site, in our DFT code, 2 runs (144 atoms): 168 to 296 s each on 8 vCPUs (AMD EPYC).", "a search for forms and paths with the learned potential PET-OMat-S 1.0, which only proposes structures (145 atoms): 1,893 s on 8 vCPUs (AMD EPYC).", "a stretch of the search for the lowest path, which is many r²SCAN relaxations and elastic bands, in our DFT code, 4 runs (145 atoms): 5 to 3,806 s each on 16 vCPUs (AMD EPYC, Intel Xeon)."]}